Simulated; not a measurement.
{"formula": "SrFe3O(PO4)3", "space_group": "P2_1/m", "property": "magnetic ordering temperature, exchange couplings and magnons", "method": {"name": "r²SCAN+U (U = 2.5 eV on Fe) fit to collinear orders' energies, with a classical Monte Carlo", "program": "The DFT code and UppASD 6.0.2", "known_error": "On oxides and fluorides with a U it was mostly too low, and came within a quarter of the measured ordering temperature for 7 of 9 in our first test but only 1 of 11 in a second, where it gave 0.1 to 2 times the measured one, and it was far too high for a ferromagnetic iodide."}, "notes": ["These values belong to the calculated collinear order, which may well not be the real one, and another order would have others.", "The couplings are from the energies of collinear orders, with the relaxed crystal held. 25 runs were made, in cells of up to 80 atoms. The k-meshes have 12 to 18 points.", "The model leaves out anisotropy, which can hold a collinear order against a small gain.", "The Curie–Weiss temperature is much rougher than an ordering temperature, and can have the wrong sign where couplings compete.", "A coupling's neighbours are the number of such pairs that an atom of its first site has, on average.", "With the same couplings, quantum spins S would have mean-field and Curie–Weiss temperatures (S + 1)/S times as large as these classical ones.", "With a U the couplings and magnons may still be too strong. Classical spins order too low, which can hide that in the temperature.", "An element's sites are numbered as they come in the structure.", "The remaining notes are on the crystal's structure and ground state.", "In our tests on oxides, the gap in r²SCAN with a U missed measured ones by 0.5 eV on average, and was about as often too wide as too narrow.", "r²SCAN+U can choose the wrong magnetic order, or give one to a crystal that really has none."], "caution": "Some of these results are doubtful; see the notes after them.", "values": {"curie_temperature_K": null, "mean_field_temperature_K": null, "curie_weiss_temperature_K": -345, "model_keeps_the_order": false, "magnon_bandwidth_meV": null, "mean_spins_with_what_they_induce_μB": {"Fe1": 5.0, "Fe2": 5.0, "Fe3": 5.0}, "chief_couplings": [{"pair": "Fe1–Fe1", "distance_Å": 3.19, "neighbours": 2, "spins": "parallel", "J_meV": -12.3}, {"pair": "Fe1–Fe2", "distance_Å": 3.44, "neighbours": 2, "spins": "opposed", "J_meV": -47.4}, {"pair": "Fe1–Fe2", "distance_Å": 5.67, "neighbours": 2, "spins": "opposed", "J_meV": -0.27}, {"pair": "Fe1–Fe2", "distance_Å": 5.89, "neighbours": 2, "spins": "opposed", "J_meV": -0.49}, {"pair": "Fe2–Fe3", "distance_Å": 3.83, "neighbours": 1, "spins": "opposed", "J_meV": -8.4}, {"pair": "Fe2–Fe3", "distance_Å": 5.16, "neighbours": 2, "spins": "opposed", "J_meV": -1.8}, {"pair": "Fe2–Fe3", "distance_Å": 5.28, "neighbours": 1, "spins": "opposed", "J_meV": -0.39}, {"pair": "Fe3–Fe3", "distance_Å": 4.55, "neighbours": 2, "spins": "parallel", "J_meV": 0.18}, {"pair": "Fe3–Fe3", "distance_Å": 6.38, "neighbours": 2, "spins": "parallel", "J_meV": -4.7}, {"pair": "Fe1–Fe3", "distance_Å": 5.32, "neighbours": 2, "spins": "parallel", "J_meV": -0.47}, {"pair": "Fe1–Fe3", "distance_Å": 5.96, "neighbours": 2, "spins": "parallel", "J_meV": -1.4}, {"pair": "Fe2–Fe2", "distance_Å": 5.95, "neighbours": 2, "spins": "parallel", "J_meV": -0.21}, {"pair": "Fe2–Fe2", "distance_Å": 6.38, "neighbours": 2, "spins": "parallel", "J_meV": -4.2}, {"pair": "Fe2–Fe2", "distance_Å": 6.89, "neighbours": 2, "spins": "parallel", "J_meV": -0.41}]}, "structure": {"cell": {"a": 7.594, "b": 6.377, "c": 10.347, "beta": 99.67}, "sites": [["Sr", "2e", 0.3326, 0.25, 0.7983], ["Fe", "2a", 0, 0, 0], ["Fe", "2e", 0.3474, 0.25, 0.1974], ["Fe", "2e", 0.7883, 0.25, 0.44], ["P", "2e", 0.2156, 0.25, 0.4807], ["P", "2e", 0.6857, 0.25, 0.1148], ["P", "2e", 0.7453, 0.25, 0.7626], ["O", "2e", 0.0236, 0.25, 0.4042], ["O", "2e", 0.1228, 0.25, 0.0904], ["O", "2e", 0.3475, 0.25, 0.3861], ["O", "2e", 0.494, 0.25, 0.0395], ["O", "2e", 0.6497, 0.25, 0.2584], ["O", "2e", 0.7973, 0.25, 0.6271], ["O", "2e", 0.9215, 0.25, 0.8662], ["O", "4f", 0.2097, 0.5527, 0.9097], ["O", "4f", 0.2467, 0.0594, 0.5745], ["O", "4f", 0.3686, 0.5613, 0.2119]], "relaxed_in": "r²SCAN+U (U = 2.5 eV on Fe)", "starting_structure": "a measured one from the Crystallography Open Database"}, "ground_state": {"method": "r²SCAN+U", "program": "dft", "energy_above_hull_meV_per_atom": 0, "magnetic_order": "ferrimagnetic", "kind_of_order_is_decided_in_this_method": false}, "notes_on_the_results": {"notes": ["They are fitted to E = −Σ J e·e over pairs of unit vectors, so a positive J favours parallel spins. There are 16 couplings, out to 6.9 Å, which take in those of longer bonds. Of the couplings, 2 are too small to tell from none, and taken as none. The fit misses the energies by 0.09 meV per spin, where those energies span 72 meV per spin.", "All of one atom's couplings add up to: Fe1 +68.0, Fe2 +98.9, Fe3 −0.52 meV. In such a sum each counts as positive where it favours this order. In the model, parallel spins lie 72 meV per spin above this order, with the structure held.", "Cooled in UppASD, the model ends in a spiral or canted state, 2.1 meV per spin below this order. That gain is 7.1% of the cooled state's energy. In that state the Fe1–Fe2 pairs at 3.44 Å that are opposed in this order have a mean cosine of −0.83, and the Fe3–Fe3 pairs at 6.38 Å that are parallel in this order have a mean cosine of −0.71.", "In a classical Monte Carlo (UppASD) the cooled state orders at 17 K, against 311 K in mean field. Since that state isn't the collinear order that was calculated, neither of its temperatures is given as a value. Many other orders have almost the same energy, and the order in which the simulated sample began may only be frozen in, so the Monte Carlo's figure is an upper bound. In a ferrimagnet the Curie–Weiss temperature describes only the susceptibility far above the transition, and says little about the transition itself.", "The remaining notes are on the crystal's structure and ground state.", "The magnetic order is undecided, since the lowest states are too close to rank with confidence."]}, "run_times": {"this_property": ["r²SCAN+U single point, 25 runs (spin-polarised): from 12 s (40 atoms, 18 k-points) to 76 s (80 atoms, 12 k-points) on 16 vCPUs (AMD EPYC), summing to 13 min.", "UppASD, classical Heisenberg Monte Carlo temperature scan with the model's ground state (6 spins and 40 couplings per cell, supercells of some thousands of spins): 30 s on 16 vCPUs (Intel Xeon).", "Together these used 3.5 vCPU-hours."]}}